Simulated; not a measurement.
{"formula": "SrRuSi", "space_group": "P4/nmm", "property": "relaxed structure and formation energy", "method": {"name": "r²SCAN", "program": "dft", "known_error": "On layered and molecular crystals in our tests, it missed measured formation enthalpies by 0.09 eV per atom on average, and without dispersion forces made volumes 4% too large. Its competing phases and elements may have used one too. Put on one zero, their energies agreed within 0.13 meV per atom in nine of ten, but about one magnetic run in fifty ended in another state."}, "notes": ["A learned potential took the relaxation's first steps, and DFT finished it. No distortion of lower symmetry was looked for, except any that an order of spins or orbitals brings, so the crystal may be unstable against one.", "The hull is built from a list of measured and predicted phases of these elements, in the same method. Most of those were relaxed by a learned potential and then loosely by DFT, which in a few left the potential's cell as it was.", "In our tests the cohesive energies of 22 transition metals missed by 0.4 eV per atom on average, and a compound carries its elements' errors in proportion.", "The states at the Fermi level are averaged over about 0.1 eV.", "The formation energy is relative to fcc Sr (ferromagnetic in r²SCAN, unlike the real metal; the moments lower that metal by about 8 meV per Sr atom), hcp Ru and diamond Si.", "Our list of phases has no other structure of this formula, so none was compared."], "values": {"formation_energy_eV_per_atom": -0.65, "energy_above_hull_meV_per_atom": 0, "cohesive_energy_eV_per_atom": 4.9, "band_gap_eV": 0.0, "states_at_fermi_level_per_eV_per_atom": 0.28, "unenhanced_sommerfeld_coefficient_mJ_per_K2_per_mol_of_atoms": 0.66, "density_g_per_cm3": 4.7, "volume_Å3_per_atom": 25.52, "magnetic_order": "none", "dimensions_of_bonding": 2, "is_polar": false, "nearest_neighbours_Å": {"Ru–Si": 2.37, "Sr–Ru": 3.25}, "neighbours": {"Sr": "4 Ru at 3.25 Å and 4 Si at 3.32 Å [1 more Si at 3.50 Å]", "Ru": "4 Si at 2.37 Å, 4 Ru at 3.01 Å and 4 Sr at 3.25 Å", "Si": "4 Ru at 2.37 Å and 4 Sr at 3.32 Å [1 more Sr at 3.50 Å]"}, "shortest_distances_of_other_pairs_Å": {"Si–Si": 3.65}, "lowest_mixture_of_other_formulas": [{"formula": "SrRu2Si2", "space_group": "Fddd", "share_of_atoms": 0.833, "formation_energy_eV_per_atom": -0.759, "structure_is_from": "Alexandria"}, {"formula": "Sr", "share_of_atoms": 0.167}], "energy_above_that_mixture_meV_per_atom": -17}, "structure": {"origin_choice": 2, "cell": {"a": 4.251, "c": 8.473}, "sites": [["Sr", "2c", 0.25, 0.25, 0.29], ["Ru", "2a", 0.75, 0.25, 0], ["Si", "2c", 0.25, 0.25, 0.8775]], "relaxed_in": "r²SCAN", "before_relaxation": {"source": "a calculated one, made by putting other elements into a structure from the Materials Project or the Crystallography Open Database and relaxing it with the learned potential PET-OMat", "space_group": "P4/nmm", "origin_choice": 2, "cell": {"a": 4.301, "c": 7.549}, "sites": [["Sr", "2c", 0.25, 0.25, 0.3144], ["Ru", "2a", 0.75, 0.25, 0], ["Si", "2c", 0.25, 0.25, 0.857]]}}, "notes_on_the_results": {"notes": ["The strongest bonds, judged by their lengths, form layers, and the shortest contact between those is Sr–Sr at 4.66 Å.", "No lower state came from starting with parallel or opposed spins.", "It has no gap, as the valence and conduction bands overlap, by at least 0.26 eV."]}, "run_times": {"relaxation_and_ground_state": ["The learned potential PET-MAD, first guess at the structure, which DFT may not use (6 atoms): 11 s on 4 vCPUs (Intel Xeon).", "r²SCAN single point, 9 runs: from 5 s (6 atoms, 64 k-points, spin-polarised) to 16 s (12 atoms, 144 k-points, spin-polarised, light settings) on 4 vCPUs (AMD EPYC), summing to 89 s.", "r²SCAN single point, 2 runs (12 atoms, spin-polarised, light settings): 7 s (147 k-points) and 20 s (108 k-points) on 16 vCPUs (AMD EPYC).", "r²SCAN relaxation, 2 runs (6 atoms): 11 s (216 k-points, 6 steps) and 20 s (294 k-points, 8 steps) on 4 vCPUs (AMD EPYC).", "r²SCAN relaxation (6 atoms, 512 k-points, 6 steps): 10 s on 16 vCPUs (AMD EPYC).", "r²SCAN single point with band energies, 2 runs (6 atoms, 294 k-points): 7 s (bands at 20 k-points) and 13 s (bands at 148 k-points) on 4 vCPUs (AMD EPYC).", "r²SCAN single point with band energies (6 atoms, 294 k-points, bands at 459 k-points): 11 s on 16 vCPUs (AMD EPYC).", "Together these used 23 vCPU-minutes."]}}